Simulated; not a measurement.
{"material": "amorphous Si₈₇Y₁₃ oxide", "family": "silicate glasses and oxynitrides", "design": {"base": "Si", "second": "Y", "second_percent": 13, "third": null, "third_percent": 0, "fourth": null, "fourth_percent": 0, "nitrogen": 0}, "nominal_atomic_percent": {"O": 65.93, "Si": 29.64, "Y": 4.43}, "method": "One cell of this glass, which learned potentials quenched from the melt and DFT then relaxed. One cell's values scatter about the glass's. Springs kept the hot anions from pairing. So fast a quench leaves more disorder than a real glass has, and the composition may really crystallise or unmix. VASP then calculated the cells in r²SCAN+rVV10 at one k-point, without spin. A cell counts as relaxed if no force is over 0.15 eV/Å. A learned potential proposes how the ions follow a strain or a field, and directions in which it slides are pinned. That can leave one cell's modulus a fifth too high. The moduli are Voigt's averages, an upper bound. Neighbours are counted within 1.32 times the cation's usual distance to its three nearest anions, and their means are over the cations. The mean bond length averages each kind of bond's median. The formation energy is from the elements' crystals and molecules, whose runs had their own cutoff and k-meshes, with no correction. The electrons' responses are plain r²SCAN's. The spectrum is of independent electrons on a finer mesh, with the empty bands raised by HSE06's shift. Tauc's line is fitted where α is 30,000 to 200,000 per cm, and no gap is given where it ends well below the cells' lowest transitions. The index is at 633 nm, from ε∞ in a finite field, with that spectrum's dispersion.", "check_against_measurements": {"summary": "Against measurements on dense films and bulk glasses of oxides and oxynitrides, this method's mean error, and its root-mean-square error in a change, were: density 1% low and 5% (45 cases); Young's modulus 18% low and 21% (29 cases); index 1% high and 3% (34 cases); dielectric constant κ 3% low and 37% (76 cases); Tauc gap 13% low and 23% (31 cases, and 1 with no value). Over amorphous materials of all sorts, they were 1% high and 2% for 50 bond lengths, and 1% high and 13% for 53 coordination numbers. No formation energy or thermal conductivity was compared.", "properties": {"density": {"bar": "met", "least_change_taken_as_resolved": "12%"}, "Young's modulus": {"bar": "missed, with an error in a change of 21% (23% among films), against a bar of 11% and 64% for predicting no change", "least_change_taken_as_resolved": "26%"}, "refractive index": {"bar": "missed, with an error in a change of 4.1% among films, against a bar of 3.5% and 19% for predicting no change", "least_change_taken_as_resolved": "7%"}, "dielectric constant κ": {"bar": "missed, with an error in a change of 37% (45% among films), against a bar of 15% and 90% for predicting no change", "least_change_taken_as_resolved": "57%"}, "Tauc gap": {"bar": "missed, with an error in a change of 23%, against a bar of 9% and 39% for predicting no change", "least_change_taken_as_resolved": "26%"}, "mean bond length": {"bar": "missed, with an error in a change of 2.7% among films, against a bar of 2% and 22% for predicting no change", "least_change_taken_as_resolved": "4%"}, "mean coordination number": {"bar": "missed, with an error in a change of 13% (15% among films), against a bar of 10% and 69% for predicting no change", "least_change_taken_as_resolved": "17%"}}}, "atoms_in_the_cell": {"O": 66, "Si": 30, "Y": 4}, "density_g_per_cm3": 2.595, "youngs_modulus_gpa": 64.632, "mean_coordination": 4.176, "mean_bond_length_angstrom": 1.723, "formation_energy_ev_per_atom": -3.045, "bulk_modulus_gpa": 40.884, "shear_modulus_gpa": 26.134, "failures": [], "structure_from_the_learned_potential": {"cubic_cell_side_angstrom": 11.328, "positions_angstrom": {"O": [[2.335, 10.157, 8.816], [7.607, 2.94, 3.13], [10.679, 1.835, 11.128], [6.453, 7.949, 1.321], [6.527, 2.872, 0.735], [6.191, 5.374, 5.572], [6.142, 6.156, 10.696], [3.092, 2.767, 9.64], [3.544, 2.146, 0.839], [3.143, 5.699, 4.649], [5.244, 2.28, 5.682], [2.778, 3.097, 3.156], [5.575, 4.576, 2.667], [9.087, 10.391, 0.606], [10.646, 3.537, 7.009], [5.777, 9.999, 8.921], [3.132, 0.4, 2.857], [9.095, 0.818, 2.758], [10.396, 5.308, 10.28], [8.978, 1.589, 7.559], [4.629, 0.793, 10.042], [0.951, 3.942, 0.196], [3.873, 9.738, 10.803], [9.669, 9.642, 3.129], [9.341, 2.436, 5.028], [0.192, 0.09, 8.035], [3.992, 5.32, 9.578], [7.855, 8.283, 10.56], [3.58, 3.896, 7.432], [1.235, 5.383, 6.479], [5.17, 2.055, 2.851], [0.897, 3.28, 4.873], [7.744, 7.988, 4.318], [10.053, 7.094, 3.254], [0.282, 8.04, 8.917], [6.176, 10.397, 0.207], [10.338, 8.202, 11.218], [7.373, 0.831, 4.728], [1.469, 4.777, 9.115], [1.161, 6.608, 11.009], [9.475, 9.988, 9.354], [2.147, 0.446, 10.817], [5.847, 3.523, 9.63], [8.221, 3.992, 10.375], [9.838, 3.974, 1.151], [1.628, 10.063, 6.452], [0.913, 7.117, 4.543], [7.255, 10.243, 2.482], [2.827, 0.985, 7.382], [8.387, 6.115, 0.639], [5.96, 0.216, 6.89], [9.545, 8.644, 5.683], [5.033, 11.112, 4.535], [8.054, 3.988, 6.866], [1.327, 9.23, 11.1], [6.339, 5.593, 8.175], [6.978, 9.09, 6.717], [0.703, 5.043, 2.92], [10.455, 5.209, 4.985], [0.393, 2.508, 2.28], [7.55, 1.441, 10.041], [4.711, 9.656, 2.342], [3.075, 9.464, 4.386], [4.326, 9.503, 6.746], [2.61, 7.659, 6.388], [8.14, 6.69, 6.739]], "Si": [[11.188, 6.1, 3.841], [9.317, 8.336, 3.972], [7.074, 2.852, 10.548], [2.053, 6.422, 5.51], [9.169, 9.217, 10.759], [9.199, 4.879, 11.301], [7.171, 5.346, 6.798], [5.172, 10.561, 10.305], [7.193, 7.098, 0.147], [9.198, 2.842, 6.63], [3.973, 10.485, 3.509], [1.173, 3.504, 3.294], [0.159, 4.318, 5.901], [2.972, 4.268, 8.863], [7.94, 8.054, 5.942], [8.4, 1.778, 3.897], [3.614, 1.891, 2.424], [6.126, 9.517, 1.586], [11.103, 2.963, 0.829], [1.76, 11.199, 7.69], [2.94, 9.169, 5.975], [5.605, 5.183, 9.529], [0.679, 5.15, 10.482], [5.75, 9.974, 7.31], [8.793, 10.657, 2.196], [2.376, 10.203, 10.416], [5.903, 0.857, 5.341], [3.292, 1.579, 10.706], [6.253, 3.212, 2.278], [0.455, 7.98, 10.515]], "Y": [[9.609, 0.942, 9.485], [10.799, 9.375, 7.588], [4.675, 4.297, 4.625], [4.617, 2.044, 7.842]]}}, "structure_relaxed_by_dft": {"cubic_cell_side_angstrom": 11.298, "positions_angstrom": {"O": [[2.344, 10.138, 8.799], [7.593, 2.947, 3.119], [10.641, 1.812, 11.097], [6.443, 7.937, 1.332], [6.517, 2.832, 0.722], [6.181, 5.373, 5.556], [6.106, 6.137, 10.681], [3.075, 2.775, 9.607], [3.54, 2.168, 0.834], [3.124, 5.679, 4.633], [5.25, 2.298, 5.661], [2.774, 3.095, 3.157], [5.559, 4.571, 2.624], [9.06, 10.363, 0.593], [10.616, 3.511, 7.016], [5.779, 9.976, 8.907], [3.109, 0.408, 2.844], [9.093, 0.83, 2.735], [10.36, 5.296, 10.256], [8.94, 1.548, 7.513], [4.625, 0.81, 10.016], [0.944, 3.92, 0.194], [3.877, 9.725, 10.79], [9.658, 9.614, 3.106], [9.335, 2.44, 5.007], [0.193, 0.101, 8.044], [3.963, 5.32, 9.541], [7.826, 8.248, 10.525], [3.572, 3.9, 7.395], [1.237, 5.356, 6.476], [5.165, 2.047, 2.842], [0.883, 3.253, 4.869], [7.718, 7.964, 4.293], [10.017, 7.063, 3.23], [0.288, 8.021, 8.897], [6.177, 10.392, 0.219], [10.31, 8.172, 11.199], [7.369, 0.831, 4.704], [1.441, 4.763, 9.079], [1.164, 6.586, 10.993], [9.455, 9.947, 9.32], [2.144, 0.456, 10.798], [5.814, 3.511, 9.601], [8.197, 3.969, 10.336], [9.805, 3.948, 1.153], [1.623, 10.047, 6.444], [0.892, 7.093, 4.552], [7.247, 10.228, 2.493], [2.831, 0.995, 7.368], [8.349, 6.085, 0.65], [5.953, 0.226, 6.87], [9.526, 8.613, 5.656], [5.008, 11.101, 4.527], [8.025, 3.961, 6.86], [1.322, 9.216, 11.084], [6.326, 5.581, 8.16], [6.965, 9.067, 6.694], [0.69, 5.018, 2.915], [10.421, 5.185, 4.987], [0.394, 2.482, 2.276], [7.517, 1.414, 9.986], [4.697, 9.643, 2.339], [3.06, 9.44, 4.38], [4.318, 9.483, 6.739], [2.606, 7.637, 6.387], [8.135, 6.668, 6.725]], "Si": [[11.146, 6.076, 3.835], [9.296, 8.311, 3.951], [7.049, 2.828, 10.503], [2.046, 6.403, 5.508], [9.142, 9.183, 10.726], [9.165, 4.857, 11.275], [7.159, 5.33, 6.785], [5.174, 10.55, 10.285], [7.163, 7.075, 0.156], [9.172, 2.821, 6.612], [3.95, 10.465, 3.502], [1.168, 3.484, 3.293], [0.156, 4.294, 5.905], [2.946, 4.268, 8.821], [7.918, 8.026, 5.92], [8.394, 1.783, 3.876], [3.607, 1.894, 2.416], [6.115, 9.505, 1.595], [11.069, 2.937, 0.828], [1.759, 11.183, 7.68], [2.932, 9.148, 5.971], [5.574, 5.174, 9.504], [0.673, 5.136, 10.456], [5.743, 9.955, 7.296], [8.783, 10.637, 2.183], [2.377, 10.182, 10.4], [5.898, 0.866, 5.321], [3.285, 1.593, 10.674], [6.244, 3.203, 2.256], [0.46, 7.961, 10.497]], "Y": [[9.591, 0.924, 9.444], [10.778, 9.348, 7.562], [4.674, 4.302, 4.589], [4.618, 2.059, 7.817]]}}, "run_times": ["melt and quench on the learned potential PET-MAD-S 1.6 (with VASP's single points, to correct its pressure), 6 runs (97 to 102 atoms): 4,689 to 10,031 s each on 4 vCPUs (AMD EPYC, Intel Xeon).", "r²SCAN+rVV10 relaxation in VASP, 6 runs (97 to 102 atoms): 278 to 676 s each on 16 vCPUs (AMD EPYC).", "r²SCAN response to a field in VASP, 3 runs (97 to 102 atoms): 1,755 to 2,479 s each on 16 vCPUs (AMD EPYC).", "r²SCAN+rVV10 force constants in VASP, 3 runs (97 to 102 atoms): 431 to 699 s each on 16 vCPUs (AMD EPYC, Intel Xeon).", "r²SCAN+rVV10 elastic constants in VASP, 5 runs (97 to 102 atoms): 1,066 to 1,884 s each on 16 vCPUs (AMD EPYC, Intel Xeon).", "HSE06 levels in VASP, 3 runs (97 to 102 atoms): 194 to 211 s each on 16 vCPUs (AMD EPYC).", "r²SCAN optical spectrum in VASP, 3 runs (97 to 102 atoms): 395 to 840 s each on 16 vCPUs (AMD EPYC, Intel Xeon).", "r²SCAN response to a field in VASP (again, by damped steps, as the Born charges had missed their sum rule), 2 runs (97 to 102 atoms): 909 to 3,107 s each on 16 vCPUs (AMD EPYC, Intel Xeon)."]}